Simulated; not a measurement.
{"formula": "ZnFe2F6", "space_group": "P4_2/mnm", "property": "lattice thermal conductivity", "of": {"temperature_K": 600}, "method": {"name": "the phonons' Boltzmann equation with three-phonon, four-phonon and isotope scattering but none by spins, and wave-like tunnelling between branches, on forces from r²SCAN+U", "program": "The DFT code, phono3py 4.13 and FourPhonon 1.3, with our own scripts for the force constants", "known_error": "In our tests near 300 K, some in PBEsol, crystals that were too anharmonic for this method or had imaginary modes came out at 0.3 to 4 times the measured value."}, "notes": ["The crystal is taken as perfectly ordered, and any mixing of its elements on one kind of site, as in a solid solution, would usually lower the conductivity, and greatly if their masses differ widely.", "The forces are those of the antiferromagnetic state that was calculated, at 0 K. Heat that the spins carry is left out, and so is their scattering of phonons. That scattering would lower the lattice's part, above all where the spins are disordered. In our test at 300 K, MnF₂, MnO and MnTe, and NiO and Fe₂O₃ with a U, came out at 0.7 to 1.4 times their measured conductivities, but Cr₂O₃ at 3.4 times.", "An element's sites are numbered in the order in which the structure lists them.", "Wavevectors q are in the reciprocal axes of the conventional cell.", "The remaining notes are on the crystal's structure and ground state.", "In our tests on five chlorides and bromides, the gap in r²SCAN with a U was up to 1.5 eV too narrow. We have tested no fluoride, whose gap may be several eV too narrow.", "r²SCAN+U can choose the wrong magnetic order, or give one to a crystal that really has none."], "caution": "Some of these results are doubtful; see the notes after them.", "structure": {"cell": {"a": 4.701, "c": 9.768}, "sites": [["Zn", "2a", 0, 0, 0], ["Fe", "4e", 0, 0, 0.3336], ["F", "4f", 0.2987, 0.2987, 0], ["F", "8j", 0.3022, 0.3022, 0.3373]], "relaxed_in": "r²SCAN+U (U = 2.5 eV on Fe)", "starting_structure": "a calculated one from the Alexandria database"}, "values": {"conductivity_W_per_m_K": null}, "ground_state": {"method": "r²SCAN+U", "program": "dft", "energy_above_hull_meV_per_atom": 4, "magnetic_order": "antiferromagnetic"}, "notes_on_the_results": {"notes": ["The conductivity isn't settled, since in displacements as large as thermal motion's at 600 K the cubic forces are 32.0% of the harmonic ones, and we trust force constants of the lattice at rest only up to 30%. Its phonons' widths are on average 7.3% of their frequencies. The fitted force constants give no imaginary phonon.", "The solution itself came to 3.46 W/(m K), as a mean over directions. That and the figures below may be far off, and count as no values. In our tests, crystals that were too anharmonic mostly came out at 0.4 to 0.9 times their measured conductivities, but CuI at 4 times. The force constants were fitted to the forces in 66 randomly displaced supercells, with Born charges found by perturbation theory with PBEsol+U, on the crystal as relaxed in that, with a U of 3.5 eV on Fe.", "By direction, the solution came to 3.20 W/(m K) in the plane of a and b, and 3.97 along c.", "The heat capacity is 3.32 MJ/(m³ K). In displacements as large as classical thermal motion's, the cubic forces are 32% of the harmonic ones. The strongest bonds set that figure, which says little of a loosely held atom. Over all the modes, most of which carry little heat, the phonons' widths are on average 7.3% of their frequencies. Four-phonon collisions make 21% of the scattering of those that carry the heat.", "Half of the heat is carried by phonons below 73 cm⁻¹, and nine tenths below 191, in a spectrum that reaches 526. Half is carried by free paths of over 7.0 nm, in modes that hold 1.7% of the heat capacity. Half is carried by phonons that are faster than 2.7 km/s, and half by those that live longer than 2.2 ps. These medians follow whichever modes still carry the heat, so more scattering can raise them.", "By frequency, in steps of 25 cm⁻¹ from zero, the shares of the heat are 5, 27, 19, 15, 9, 7, 4, 5, 2 and 2%, with 5% above 250. By branch, counted from the lowest at each wavevector, the first 6 carry 27, 18, 14, 4, 3 and 3%, and the other 48 together 32%.", "These are the 8 modes with the largest shares of the heat on this mesh of 405 wavevectors, each with its number of equivalent wavevectors, its frequency, speed and lifetime, and their joint share: branch 1 at q = (1/9, 0, 1/5), ×8, 27 cm⁻¹, 2.6 km/s, 27 ps, 4.2%; branch 3 at q = (1/9, 0, 0), ×4, 42 cm⁻¹, 5.2 km/s, 9.1 ps, 3.5%; branch 3 at q = (1/9, 0, 1/5), ×8, 61 cm⁻¹, 5.8 km/s, 4.4 ps, 3.3%; branch 3 at q = (0, 0, 1/5), ×2, 44 cm⁻¹, 6.4 km/s, 12 ps, 2.7%; branch 2 at q = (1/9, 0, 0), ×4, 34 cm⁻¹, 4.2 km/s, 9.2 ps, 2.2%; branch 2 at q = (1/9, 0, 1/5), ×8, 38 cm⁻¹, 3.8 km/s, 7.0 ps, 2.2%; branch 1 at q = (1/9, 0, 0), ×4, 22 cm⁻¹, 2.7 km/s, 20 ps, 2.1%; branch 1 at q = (2/9, 1/9, 0), ×8, 46 cm⁻¹, 4.9 km/s, 5.1 ps, 2.1%. The modes nearest Γ also stand for the longer waves that the mesh misses, so their shares, and those of the lowest frequencies, depend on the mesh. The four-phonon rates are sampled at random, so the lifetime and share of a mode that is scattered mostly that way can be far off.", "It would be 23% higher without four-phonon scattering, the same with one isotope of each element, and the same by relaxation times. Tunnelling between modes gives 22% of it, or 0.77 W/(m K), which is left out of the shares of the heat above. Our own correction for the longest sound waves, which phono3py's mesh samples poorly, gives 9% of the conductivity. In grains of 100 nm, whose walls scatter every phonon, it is 3.06 W/(m K), or 88% as much. That includes 0.78 W/(m K) of tunnelling, which was calculated again with the walls' scattering added to the modes' widths. Of the heat in those grains, tunnelling aside, half is carried below 82 cm⁻¹ and nine tenths below 200, and the lowest three branches carry 53%. With tunnelling, the conductivity within such a grain is 2.84 W/(m K) along a, 2.84 along b and 3.50 along c. Tunnelling isn't calculated again for the mean values without four-phonon scattering and with one isotope of each element, but is held at 0.77 W/(m K).", "By the fitted force constants, the lowest optical mode at Γ is 60 cm⁻¹, moving the atoms mostly perpendicular to c, with 100% of its kinetic energy on F (64% on F2 and 36% on F1); and the lowest mode of the waves that double the cell, at Z, is 47 cm⁻¹, moving the atoms mostly perpendicular to c, with 40% of its kinetic energy on Fe, 37% on F (25% on F2 and 12% on F1) and 23% on Zn. A mode can be low because its atoms are heavy, so these shares needn't show which atom is held most loosely.", "At 600 K its phonons are strongly damped. Heat then also shifts their frequencies, which is left out, and can change the value by a third or more.", "A separate calculation of its harmonic spectrum, by frozen waves, found no imaginary mode at its own wavevectors."]}, "run_times": {"this_property": ["Drawing of randomly displaced supercells: 2 s on 4 vCPUs (AMD EPYC).", "r²SCAN+U single point, 70 runs (spin-polarised): from 21 s (54 atoms, 2×2×2 k-mesh) to 2.5 min (90 atoms, 6 k-points) on 16 vCPUs, summing to 68 min.", "PBEsol+U single point, 5 runs (18 atoms, spin-polarised): from 10 s (32 k-points, light settings) to 32 s (192 k-points) on 4 vCPUs (AMD EPYC), summing to 83 s.", "PBEsol+U search for the lowest filling of the orbitals, 2 runs (18 atoms, 18 k-points, spin-polarised, light settings): 10 to 28 s each on 4 vCPUs (AMD EPYC).", "PBEsol+U relaxation (18 atoms, 75 k-points, spin-polarised, 5 steps): 13 s on 16 vCPUs (AMD EPYC).", "PBEsol+U single point with band energies (18 atoms, 192 k-points, bands at 58 k-points, spin-polarised): 37 s on 16 vCPUs (Intel Xeon).", "PBEsol+U single point with band energies (18 atoms, 192 k-points, bands at 3 k-points, spin-polarised): 32 s on 4 vCPUs (AMD EPYC).", "PBEsol+U DFPT permittivity and Born charges with their ground state (18 atoms, 64 k-points, 64-point k-mesh for the field's response in a reduced basis, spin-polarised): 2.5 min on 16 vCPUs (AMD EPYC).", "phono3py and FourPhonon, phonon Boltzmann transport with three-phonon scattering and randomly sampled four-phonon processes, after a fit of force constants to given forces (18 atoms, 405 three-phonon q-points): 2.5 min on 16 vCPUs (AMD EPYC).", "Together these used 20 vCPU-hours."]}}